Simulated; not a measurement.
{"property": "binding of a point defect to a dislocation", "host": "AlSb", "host_structure": "zinc-blende", "dislocation": "30° Shockley partial", "burgers_vector": "1/6⟨112⟩, 2.52 Å long", "line": "⟨110⟩", "glide_plane": "{111}", "core": "Sb core", "form": "glide set, with its core atoms paired along the line", "defect": "Si in place of Sb", "series": ["Substitutes for Sb, and its vacancy, at the 30° Shockley partial (Sb core) in AlSb, by defect", "Si in place of Sb at the dislocations of AlSb, by dislocation"], "definition": "The defect's energy in the perfect crystal less that at its best place found at the core, each over the same cell without it, so that a positive value means attraction. The defect is defined by the atoms added and removed, and may take any shape. The main value has the Fermi level at the middle of each method's own gap, and on each side the charge that HSE06 makes stable there, among those found. The cores' own bands keep their filling.", "cell": "A periodic cell of 576 atoms, 17.5 Å long along the line, has two straight dislocations of opposite sign, joined by a ribbon of intrinsic stacking fault. Each lies 21 Å from the nearest other, and the cell was strained to cancel its mean stress, except along the line. The two cores are chemically unlike, and can carry opposite charges, which shifts each one's electrostatic potential. One dislocation takes the defect.", "method": "Plane-wave PAW DFT in our DFT code, at 0 K, with no vibrations or spin–orbit coupling. Every run has a cutoff of 330 eV (the middle of its fade, and below the program's default for many elements), with our DFT code's larger frozen core for Sb, and Gaussian smearing of 0.01 eV. r²SCAN relaxed the structures, at its own lattice. The values in HSE06 and a dielectric-dependent r²SCAN hybrid (9.7% exact exchange, which is 1/ε∞ in r²SCAN) are single points on those. Each supercell's energy follows our DFT code's search for lower electronic states, magnetic ones included. The reference is a perfect supercell of 576 atoms with the same length along the line. Forces are under 0.02 eV/Å, at the k-point (¼, ¼, ¼). Charged cells have Kumagai and Oba's correction, with r²SCAN's static permittivity (a mean of 11.6), and the two cells are aligned by the potential at the atoms farthest from the cores. A charge counts only where our own test finds its carriers bound to the defect, and not spread through the cell or along a core. A carrier that only a hybrid's own relaxation would trap is missed.", "search": "At the core the learned potential PET-MAD made 62 relaxations, from unlike sites and from random leaps. At each charge of the main search another learned potential relaxed 42 starts. DFT relaxed 15 structures: the lowest of those and some sites picked for their strain or bonding, and at other charges its own lowest and some with a bond opened. The perfect crystal was searched likewise, with 3 in DFT.", "known_errors": "This kind of calculation missed its small check against measurements. In Si, r²SCAN binds neutral O 44% and neutral B 90% more strongly than measured, and neutral Au 53% more weakly, though measurements average over sites. A weaker check of sites, mostly against images of nitride alloys, passed with 9 of 10: in eight cases in GaN, AlN and diamond (four from one experiment) r²SCAN puts the solute on the observed side of the core, as its size alone would, and in GaN it picks the dislocation that gathers more Al, but not the one that gathers more Mg. Binding energies in other hosts, and the charge levels, are unchecked. In 15 repeats, a cell with 1.8 times the atoms changed r²SCAN's binding by 0.025 eV (3%) on average, and by up to 0.08 eV (20%) for a charged dopant in GaAs. In 5, a longer line changed it by 0.016 eV (1%) on average. In 29 random cases, two searches from different seeds, one twice as wide and neither with exchanges of atoms, gave main values within 0.05 eV in 25. For a vacancy and an interstitial in SiC they differed by 0.6 and 0.7 eV (19 and 66%). In 6 cases the energy at some charge differed by over 0.1 eV, so the other charges and the levels are less sure. On 67 bindings in 14 semiconductors, r²SCAN in VASP differed by 0.024 eV (2%) on average, and at most by 0.18 eV (43%), for Cu in InP. That leaves out five in which VASP ended in another spin state, and those in which it gave no value. In 58 tests of r²SCAN, PBEsol and RPBE on small cells, these settings gave forces within 0.5% of those at 600 eV with the default cores.", "doubts": ["A charged defect's binding here includes the electrostatic potential of a charged line, which depends on the distance to the other core, and in a real crystal on its screening."], "charge": {"at_the_core": -1, "in_the_perfect_crystal": -1}, "binding_energy_eV": {"r²SCAN": 0.37, "HSE06": 0.4, "dielectric-dependent r²SCAN hybrid": 0.41}, "agreement": "All find attraction. They span 0.04 eV, or 10% of their mean size.", "by_charge": {"+1": {"r²SCAN at the core": "leaves holes in a band", "r²SCAN in the perfect crystal": "leaves holes in a band"}, "0": {"r²SCAN at the core": "leaves holes in a band", "r²SCAN in the perfect crystal": "leaves holes in a band"}, "−1": {"r²SCAN at the core": "3 Al + 1 Sb at 2.43–2.72 Å, 0.0 μB", "r²SCAN in the perfect crystal": "4 Al at 2.46 Å, 0.0 μB", "binding_eV": {"r²SCAN": 0.37, "HSE06": 0.4}}, "−2": {"r²SCAN at the core": "3 Al + 1 Sb at 2.43–2.73 Å, 1.0 μB, but not stable while the clean core is neutral, so the core itself may hold these carriers", "r²SCAN in the perfect crystal": "not calculated"}, "−3": {"r²SCAN at the core": "3 Al + 1 Sb at 2.43–2.76 Å, 0.0 μB, but not stable while the clean core is neutral, so the core itself may hold these carriers", "r²SCAN in the perfect crystal": "not calculated"}}, "charge_levels": {"about": "Transitions between the charges that count, in eV above the perfect crystal's valence edge, so with no shallow, hydrogen-like ones. HSE06 has only the charges that r²SCAN makes stable in or near its gap, at the core or in the crystal. The core's are given only within the window in which the clean core stays neutral, as judged by the clean array's bands and by opening a bond to trap two carriers.", "r²SCAN": {"crystal's_gap": 1.52, "in_the_perfect_crystal": "none found", "window": [0.14, 0.78], "at_the_core": "none found", "binding_eV_with_the_Fermi_level_at_the_window's_ends": [0.37, 0.37]}, "HSE06": {"crystal's_gap": 1.79, "in_the_perfect_crystal": "none found", "window": [0.14, 1.01], "at_the_core": "none found", "binding_eV_with_the_Fermi_level_at_the_window's_ends": [0.4, 0.4]}}, "by_place": {"about": "r²SCAN's binding at each unlike place that it relaxed, with the charge −1 there and in the perfect crystal.", "columns": ["x from the core's middle (Å)", "y", "the clean site's volume (% over the crystal's)", "nearest atoms", "binding (eV)"], "rows": [[-0.1, -1.1, 8.3, "3 Al + 1 Sb at 2.43–2.72 Å", 0.37], [-0.2, -1.1, 7.6, "3 Al + 1 Sb at 2.43–2.72 Å", 0.37], [1.2, -4.6, -4.5, "4 Al at 2.41–2.45 Å", 0.22], [10.7, 9.8, 0.0, "4 Al at 2.45–2.46 Å", 0.01, "between the dislocations"]]}, "structures_in_r²SCAN": {"about": "Of the main states. Atoms are given in Å from the guest, with z along the line, and at the core y normal to {111}. The crystal's nearest neighbours are 2.68 Å apart. A Löwdin charge depends on its basis, and suits only a comparison of the two places.", "clean_core": {"period_ang": 8.74, "in_8.74_ang_of_line": {"rings_of_3_4_5_or_7_atoms": {"5": 3}, "atoms_without_their_four_usual_neighbours": {"Sb bonded to 3 Al and 1 Sb": 2}}, "shortest_and_longest_bonds_ang": {"Al–Sb": [2.63, 2.77], "Sb–Sb": [2.93, 2.93]}, "least_and_greatest_bond_angle_deg": [92, 124]}, "at_the_core": {"ang_from_the_core's_middle": 1.1, "side": "the extra half-plane's (compressed)", "clean_site's_Voronoi_volume_percent_over_the_crystal's": 8.3, "clean_site's_neighbours": {"Al": 3, "Sb": 1}, "electron's_potential_energy_at_the_clean_site_over_the_far_atoms'_eV": -0.57, "nearest_atoms": "3 Al + 1 Sb at 2.43–2.72 Å", "ang_off_its_site": 0.02, "host_atoms_that_moved_over_0.3_bonds": 0, "Lowdin_charge_e": -0.23, "moment_added_to_the_cell_muB": 0.0, "charge_correction_eV": 0.05, "atoms": ["Si 0.00 0.00 0.00", "Al 2.19 1.02 0.27", "Al -0.03 -2.39 0.60", "Al -2.06 1.05 0.95", "Sb -0.06 0.03 -2.72", "Sb -3.71 0.22 -1.03", "Sb 1.27 -3.54 -1.44", "Sb 3.67 0.19 -1.80", "Al -2.40 1.14 -3.15", "Sb 1.99 3.70 -0.15", "Sb 3.41 0.21 2.56", "Sb -2.50 -3.39 0.92", "Al -0.05 -2.55 -3.49", "Sb -1.91 3.71 1.58", "Sb 1.13 -3.29 2.87", "Al 2.19 1.08 -3.86", "Al -3.78 -2.46 -1.20", "Sb -3.40 0.22 3.20", "Al 3.69 -2.48 -1.68"]}, "in_the_perfect_crystal": {"nearest_atoms": "4 Al at 2.46 Å", "ang_off_its_site": 0.0, "host_atoms_that_moved_over_0.3_bonds": 0, "Lowdin_charge_e": -0.36, "moment_added_to_the_cell_muB": 0.0, "charge_correction_eV": 0.05, "atoms": ["Si 0.00 0.00 0.00", "Al 2.32 0.82 0.00", "Al 0.00 -2.46 0.00", "Al -1.16 0.82 -2.01", "Al -1.16 0.82 2.01", "Sb 3.75 0.01 2.15", "Sb 1.24 -3.54 2.15", "Sb 2.51 3.52 0.00", "Sb 1.24 -3.54 -2.15", "Sb -1.26 3.52 2.17", "Sb 3.75 0.01 -2.15", "Sb -1.26 3.52 -2.17", "Sb -2.48 -3.54 0.00", "Sb -3.74 0.01 -2.17", "Sb -3.74 0.01 2.17", "Sb -0.02 0.01 4.33", "Sb -0.02 0.01 -4.33"]}}, "run_times": ["r²SCAN relaxation of the host alone in the dipole's cell, with a search for lower electronic states, in our DFT code (576 atoms): 37 s on one H100.", "a search of a defect's sites and shapes, with the learned potential PET-MAD, 2 runs (576 atoms): 172 to 182 s each on 16 vCPUs (AMD EPYC).", "r²SCAN relaxation of the defect in the dipole's cell, with a search for lower electronic states, in our DFT code, 15 runs (576 atoms): 35 to 71 s each on one H100.", "relaxations with a learned potential, and not DFT, 8 runs (576 atoms): 3 to 9 s each on one shared H100.", "r²SCAN relaxation of the host after the guest has left, in the dipole's cell, with a search for lower electronic states, in our DFT code (576 atoms): 133 s on one H100.", "HSE06 single point of the defect in the dipole's cell, with a search for lower electronic states, in our DFT code, 3 runs (576 atoms): 63 to 66 s each on one H100.", "HSE06 single point of the host alone in the dipole's cell, with a search for lower electronic states, in our DFT code (576 atoms): 66 s on one H100.", "r²SCAN relaxation of carriers that the clean core traps, in the dipole's cell, with a search for lower electronic states, in our DFT code, 2 runs (576 atoms): 40 to 42 s each on one H100.", "HSE06 single point of carriers that the clean core traps, in the dipole's cell, with a search for lower electronic states, in our DFT code (576 atoms): 70 s on one H100.", "dielectric-dependent r²SCAN hybrid single point of the defect in the dipole's cell, with a search for lower electronic states, in our DFT code (576 atoms): 91 s on one H100.", "dielectric-dependent r²SCAN hybrid single point of the host alone in the dipole's cell, with a search for lower electronic states, in our DFT code (576 atoms): 89 s on one H100.", "r²SCAN relaxation of the host alone in the perfect supercell, with a search for lower electronic states, in our DFT code (576 atoms): 31 s on one H100.", "r²SCAN relaxation of the defect in the perfect supercell, with a search for lower electronic states, in our DFT code, 3 runs (576 atoms): 34 to 67 s each on one H100.", "HSE06 single point of the defect in the perfect supercell, with a search for lower electronic states, in our DFT code (576 atoms): 67 s on one H100.", "HSE06 single point of the host alone in the perfect supercell, with a search for lower electronic states, in our DFT code (576 atoms): 67 s on one H100.", "dielectric-dependent r²SCAN hybrid single point of the defect in the perfect supercell, with a search for lower electronic states, in our DFT code (576 atoms): 91 s on one H100.", "dielectric-dependent r²SCAN hybrid single point of the host alone in the perfect supercell, with a search for lower electronic states, in our DFT code (576 atoms): 93 s on one H100."]}